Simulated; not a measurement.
{"formula": "Ba3MgW2O9", "space_group": "C2", "property": "a calculation that gave no result", "of": {"calculation": "piezoelectricity"}, "method": {"name": "piezoelectricity, for the crystal as relaxed in r²SCAN+U (U = 3 eV on W)", "program": "dft"}, "notes": ["Perturbation theory here doesn't take r²SCAN+U with spin. So this calculation moves atoms for the vibrations and the Born charges, and takes the electronic permittivity from HSE06, or failing that from PBEsol. It also repeats the whole in PBEsol, for comparison.", "The remaining notes are on the crystal's structure and ground state.", "The gap in r²SCAN+U may be too narrow, but a U on Mo or W can also open a gap in a crystal that is really a metal.", "The magnetic orders were compared without spin–orbit coupling, which is strong on W, and can change which is lowest.", "r²SCAN+U can choose the wrong magnetic order, or give one to a crystal that really has none.", "A U can give moments to a compound with one d electron that really has none, as it does the metal SrVO₃, and VO₂, whose ions really pair.", "With a U, an order of the d orbitals can distort a crystal far more than it really does."], "caution": "The crystal's structure or ground state is in some doubt; see the notes after the results.", "structure": {"cell": {"a": 10.052, "b": 5.722, "c": 7.056, "beta": 90.91}, "sites": [["Ba", "2a", 0, 0, 0], ["Ba", "4c", 0.1667, 0.4935, 0.3391], ["Mg", "2b", 0, 0.9993, 0.5], ["W", "4c", 0.1658, 0.4955, 0.8272], ["O", "2a", 0, 0.4971, 0], ["O", "4c", 0.0864, 0.2503, 0.6745], ["O", "4c", 0.0872, 0.7345, 0.6806], ["O", "4c", 0.1725, 0.9902, 0.3271], ["O", "4c", 0.2472, 0.2667, 0.0014]], "relaxed_in": "r²SCAN+U (U = 3 eV on W)", "starting_structure": "a calculated one from the Alexandria database"}, "ground_state": {"method": "r²SCAN+U", "program": "dft", "energy_above_hull_meV_per_atom": 43, "magnetic_order": "antiferromagnetic"}, "notes_on_the_results": {"notes": ["Under a small strain the magnetic atoms' orbitals changed their filling, so the response couldn't be followed.", "The remaining notes are on the crystal's structure and ground state.", "The crystal's relaxation began in space group P-3m1 with 15 atoms in the primitive cell, and didn't keep that symmetry.", "The lowest calculated mixture of competing phases rests on the fitted energy of W, with which that metal's compounds are usually off by 0.1 eV for each of its atoms, and seldom by over 0.3. Alloys and other metal-rich compounds of W are left out in r²SCAN+U, and one of them might lower the mixture."]}, "run_times": {"this_calculation": ["r²SCAN+U finite-difference Γ-point phonons with their ground state (30 atoms, 60 k-points, spin-polarised): 87 min on 16 vCPUs (Intel Xeon).", "r²SCAN+U single point with Berry-phase polarisation, 52 runs (30 atoms, spin-polarised): from 78 s (280 k-points) to 8.5 min (168 k-points) on 16 vCPUs, summing to 3.3 h.", "HSE06 single point (30 atoms, 18 k-points, spin-polarised): 17 min on 16 vCPUs (Intel Xeon).", "HSE06 DFPT permittivity and Born charges with their ground state (30 atoms, 18 k-points, further k-points of its own for the field's response, spin-polarised): 24 min on 32 vCPUs (Intel Xeon).", "Together these used 94 vCPU-hours."]}}